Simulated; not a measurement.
{"formula": "PbN2Br2", "space_group": "C2/m", "property": "relaxed structure and formation energy", "method": {"name": "r²SCAN+rVV10", "program": "dft", "known_error": "On layered crystals in our tests, it missed measured formation enthalpies by 0.08 eV per atom and volumes by 1.9% on average. Its competing phases and elements may have used any of our builds. Put on one zero, their energies agreed within 0.13 meV per atom in nine of ten, but about one magnetic run in fifty ended in another state."}, "notes": ["A learned potential took the relaxation's first steps, and DFT finished it. No distortion of lower symmetry was looked for, except any that an order of spins or orbitals brings, so the crystal may be unstable against one.", "The values with spin–orbit coupling rest on a further run, with no atom moved. All the others leave it out. In our tests on four compounds of Pb, formation energies lay 0.12 eV per atom below measured enthalpies on average without the coupling, and 0.03 below with it.", "The hull is built from a list of measured and predicted phases of these elements, in the same method. Most of those were relaxed by a learned potential and then loosely by DFT, which in a few left the potential's cell as it was.", "Without spin–orbit coupling, which lowers free atoms of Tl, Pb, Bi and Po, the cohesive energy is too high.", "The formation energy is relative to fcc Pb, N₂ molecules and solid Br₂.", "Our list of phases has no other structure of this formula, so none was compared.", "Without spin–orbit coupling, the gap in r²SCAN+rVV10 of a halide of Tl or Pb is typically about 10% too narrow.", "With spin–orbit coupling a gap in r²SCAN+rVV10 is usually too narrow, so it needn't be nearer the real one than the gap without."], "structure": {"cell": {"a": 7.557, "b": 4.396, "c": 9.453, "beta": 99.32}, "sites": [["Pb", "2a", 0, 0, 0], ["N", "4i", 0.0579, 0, 0.472], ["Br", "4i", 0.3707, 0, 0.1806]], "relaxed_in": "r²SCAN+rVV10", "before_relaxation": {"source": "a calculated one from the Alexandria database", "space_group": "C2/m", "cell": {"a": 7.794, "b": 4.489, "c": 10.53, "beta": 96.17}, "sites": [["Pb", "2a", 0, 0, 0], ["N", "4i", 0.0453, 0, 0.4625], ["Br", "4i", 0.3558, 0, 0.1584]]}}, "values": {"formation_energy_eV_per_atom": -0.615, "energy_above_hull_meV_per_atom": 37, "cohesive_energy_eV_per_atom": 3.75, "band_gap_eV": 3.15, "gap_is_direct": false, "least_direct_gap_eV": 3.5, "density_g_per_cm3": 4.23, "volume_Å3_per_atom": 30.99, "magnetic_order": "none", "formation_energy_with_spin_orbit_eV_per_atom": -0.558, "band_gap_with_spin_orbit_eV": 2.61, "least_direct_gap_with_spin_orbit_eV": 2.93, "dimensions_of_bonding": 2, "is_polar": false, "nearest_neighbours_Å": {"N–N": 1.09, "Pb–Br": 3.04}, "neighbours": {"Pb": "6 Br at 3.04 Å [PbBr₆ octahedron]", "N": "1 N at 1.09 Å", "Br": "3 Pb at 3.04 Å"}, "lowest_mixture_of_other_formulas": [{"formula": "PbBr2", "space_group": "Pnma", "share_of_atoms": 0.6, "formation_energy_eV_per_atom": -1.055, "structure_is_from": "the Materials Project"}, {"formula": "N2", "space_group": "P4_2/mnm", "share_of_atoms": 0.4, "formation_energy_eV_per_atom": -0.047, "structure_is_from": "the Materials Project"}], "energy_above_that_mixture_meV_per_atom": 37}, "notes_on_the_results": {"notes": ["Through its 6 Br, Pb shares edges with 6 Pb. That count leaves out N.", "The strongest bonds, judged by their lengths, form layers and separate N₂ groups, and the shortest contact between those is N–N at 3.61 Å. That joins two of one kind of part, and not parts of different kinds.", "No moments survive from a start with parallel spins.", "The band gap is indirect, from a point near k = (0.02, 0.64, −0.5) to the zone-boundary point k = (0, 0, 0.5). The least direct gap lies at the zone-boundary point k = (0, 0, 0.5). Here k is in the reciprocal axes of the conventional cell."]}, "run_times": {"relaxation_and_ground_state": ["The learned potential PET-MAD, first guess at the structure, which DFT may not use (5 atoms): 10 s on 4 vCPUs (AMD EPYC).", "r²SCAN+rVV10 single point, 2 runs (5 atoms): 5 s (42 k-points) and 16 s (50 k-points, spin-polarised) on 4 vCPUs (Intel Xeon).", "r²SCAN+rVV10 relaxation, 2 runs (5 atoms): 12 s (72 k-points, 3 steps) and 19 s (50 k-points, 10 steps) on 4 vCPUs (Intel Xeon).", "r²SCAN+rVV10 relaxation (5 atoms, 300 k-points, 2 steps): 4 s on 16 vCPUs (Intel Xeon).", "r²SCAN+rVV10 single point with band energies, 3 runs (5 atoms, 72 k-points): from 9 s (bands at 17 k-points) to 21 s (bands at 130 k-points) on 4 vCPUs (Intel Xeon), summing to 42 s.", "r²SCAN+rVV10+SOC single point with band energies (5 atoms, 42 k-points, bands at 12 k-points): 16 s on 4 vCPUs (Intel Xeon).", "r²SCAN+rVV10+SOC single point with band energies (5 atoms, 42 k-points, with a search for the band edges over many further k-points): 15 s on 16 vCPUs (Intel Xeon).", "Together these used 13 vCPU-minutes."]}}